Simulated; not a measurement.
{"formula": "CsNaTiO3", "space_group": "Cmcm", "property": "lattice thermal conductivity", "of": {"temperature_K": 600}, "method": {"name": "the phonons' Boltzmann equation with three-phonon, four-phonon and isotope scattering, and wave-like tunnelling between branches, on forces from r²SCAN", "program": "The DFT code, phono3py 4.13 and FourPhonon 1.3, with our own scripts for the force constants", "known_error": "In our test of r²SCAN near 300 K on 7 crystals with such strongly damped phonons, it was typically a factor of 1.4 from the measured value, and mostly too low."}, "notes": ["The crystal is taken as perfectly ordered, and any mixing of its elements on one kind of site, as in a solid solution, would usually lower the conductivity, and greatly if their masses differ widely.", "The conductivity is a mean over directions, for the perfect lattice as it is at 0 K, whether or not that survives to this temperature.", "The force constants were fitted to the forces in 118 randomly displaced supercells, with Born charges found by perturbation theory with r²SCAN.", "The strongest bonds set the cubic forces' share, which says little of a loosely held atom.", "The carriers' medians are weighted by the heat that each mode carries, and that of the free path needn't be the product of the other two. These medians follow whichever modes still carry the heat, so more scattering can raise them.", "The carriers' speed along a direction is only its part that way, and the figures that name no direction are of the mean.", "Branches are counted from the lowest at each wavevector.", "The phonons' mesh has 810 wavevectors, and a listed mode's share of the heat is that of all its equivalent wavevectors together. The modes nearest Γ also stand for the longer waves that the mesh misses, so their shares, and those of the lowest frequencies, depend on the mesh. The four-phonon rates are sampled at random, so the lifetime and share of a mode that is scattered mostly that way can be far off.", "Tunnelling between branches is in the conductivity, and is left out of the shares of the heat and of the medians.", "An element's sites are numbered in the order in which the structure lists them.", "Wavevectors q are in the reciprocal axes of the conventional cell.", "The remaining notes are on the crystal's structure and ground state.", "In a wide-gap oxide of Ti, V, Nb, Ta, Mo or W, the gap in r²SCAN is typically 0 to 15% below the measured edge of absorption, by our tests."], "caution": "Some of these results are doubtful; see the notes after them.", "values": {"conductivity_W_per_m_K": 2.4, "conductivity_by_axis_W_per_m_K": {"a": 2.0, "b": 1.2, "c": 4.1}, "isotopically_pure_conductivity_W_per_m_K": 2.4, "conductivity_in_100_nm_grains_W_per_m_K": 2.1, "conductivity_by_axis_within_one_100_nm_grain_W_per_m_K": {"a": 1.7, "b": 0.96, "c": 3.8}, "frequency_below_which_heat_is_carried_in_100_nm_grains_cm-1": {"50%": 104, "90%": 497}, "percent_of_heat_by_the_lowest_three_branches_in_100_nm_grains": 40, "lattice_thermal_diffusivity_mm2_per_s": 0.98, "isochoric_heat_capacity_MJ_per_m3_K": 2.47, "heat_carriers": {"median_free_path_nm": 4.6, "median_speed_km_per_s": 2.8, "median_lifetime_ps": 2.5, "percent_of_heat_capacity_that_carries_half_the_heat": 2.7}, "heat_carriers_along_the_best_direction": {"median_speed_km_per_s": 3.6, "median_lifetime_ps": 0.73, "percent_of_heat_capacity_that_carries_half_the_heat": 2.3}, "heat_carriers_along_the_worst_direction": {"median_speed_km_per_s": 1.8, "median_lifetime_ps": 5.9, "percent_of_heat_capacity_that_carries_half_the_heat": 0.26}, "frequency_below_which_heat_is_carried_cm-1": {"50%": 61, "90%": 469}, "percent_of_heat_by_frequency_cm-1": {"0 to 100": 56, "100 to 200": 13, "200 to 300": 5, "300 to 400": 10, "400 to 500": 7, "500 to 600": 5, "over 600": 3}, "percent_of_heat_by_branch": {"1": 17, "2": 19, "3": 10, "4": 8, "5": 2, "6": 1, "7 to 36": 44}, "modes_that_carry_the_most_heat": [{"branch": 4, "at": "q = (0, 0, 1/9)", "equivalent_wavevectors": 2, "frequency_cm-1": 44, "speed_km_per_s": 5.7, "lifetime_ps": 16, "percent_of_heat": 2.8}, {"branch": 4, "at": "q = (0, 1/5, 1/9)", "equivalent_wavevectors": 4, "frequency_cm-1": 47, "speed_km_per_s": 5.1, "lifetime_ps": 10, "percent_of_heat": 2.3}, {"branch": 2, "at": "q = (1/9, 1/5, 1/9)", "equivalent_wavevectors": 8, "frequency_cm-1": 36, "speed_km_per_s": 3.6, "lifetime_ps": 11, "percent_of_heat": 2.2}, {"branch": 3, "at": "q = (1/9, 1/5, 0)", "equivalent_wavevectors": 4, "frequency_cm-1": 38, "speed_km_per_s": 4.6, "lifetime_ps": 10, "percent_of_heat": 1.8}, {"branch": 2, "at": "q = (1/9, 0, 1/9)", "equivalent_wavevectors": 4, "frequency_cm-1": 33, "speed_km_per_s": 4.3, "lifetime_ps": 11, "percent_of_heat": 1.7}, {"branch": 3, "at": "q = (1/9, 0, 0)", "equivalent_wavevectors": 2, "frequency_cm-1": 34, "speed_km_per_s": 5.2, "lifetime_ps": 12, "percent_of_heat": 1.6}, {"branch": 3, "at": "q = (1/9, 0, 1/9)", "equivalent_wavevectors": 4, "frequency_cm-1": 45, "speed_km_per_s": 5.1, "lifetime_ps": 6.9, "percent_of_heat": 1.6}, {"branch": 1, "at": "q = (0, 1/5, 0)", "equivalent_wavevectors": 2, "frequency_cm-1": 13, "speed_km_per_s": 2.1, "lifetime_ps": 69, "percent_of_heat": 1.5}], "heat_capacity_weighted_anharmonic_linewidth_percent_of_frequency": 6.1, "cubic_forces_at_classical_thermal_displacements_percent_of_harmonic": 24, "four_phonon_percent_of_heat_carrying_phonons_scattering": 18, "tunnelling_percent_of_conductivity": 17}, "structure": {"cell": {"a": 6.007, "b": 11.207, "c": 5.627}, "sites": [["Cs", "4c", 0, 0.2317, 0.25], ["Na", "4c", 0, 0.9265, 0.25], ["Ti", "4c", 0, 0.5484, 0.25], ["O", "4c", 0, 0.7045, 0.25], ["O", "8e", 0.2885, 0, 0]], "relaxed_in": "r²SCAN", "starting_structure": "a calculated one from the Materials Project"}, "ground_state": {"method": "r²SCAN", "program": "dft", "energy_above_hull_meV_per_atom": 0, "magnetic_order": "none"}, "notes_on_the_results": {"notes": ["The conductivity would be 21% higher without four-phonon scattering, and 1% lower in the relaxation-time approximation.", "Our own correction for the longest sound waves, which phono3py's mesh samples poorly, gives 8% of the conductivity.", "The grains' walls are taken to scatter every phonon. The conductivity in grains includes 0.42 W/(m K) of tunnelling, which was calculated again with the walls' scattering added to the modes' widths. The values by axis within one grain include tunnelling.", "Tunnelling isn't calculated again for the mean values without four-phonon scattering and with one isotope of each element, but is held at 0.42 W/(m K).", "By the fitted force constants, the lowest optical mode at Γ is 41 cm⁻¹, moving the atoms mostly along a, with 72% of its kinetic energy on Cs and 21% on O (12% on O1); and the lowest mode of the waves that double the cell, at q = (0, 0, 1/2), is 32 cm⁻¹, moving the atoms mostly along a, with 69% of its kinetic energy on Cs and 17% on O. Under 40 cm⁻¹ the fit can be off by tens of cm⁻¹, and can hide a weak instability. A mode can be low because its atoms are heavy, so these shares needn't show which atom is held most loosely.", "At 600 K its phonons are strongly damped. Heat then also shifts their frequencies, which is left out, and can change the value by a third or more.", "A separate calculation of its harmonic spectrum, by frozen waves, found no imaginary mode at its own wavevectors."]}, "run_times": {"this_property": ["Drawing of randomly displaced supercells: 2 s on 4 vCPUs (AMD EPYC).", "r²SCAN single point, 92 runs: from 9 s (36 atoms, 4 k-points) to 24 s (60 atoms, 4 k-points) on 4 vCPUs (AMD EPYC), summing to 25 min.", "r²SCAN single point, 30 runs: from 7 s (48 atoms, 2×2×2 k-mesh) to 13 s (36 atoms, 18 k-points) on 16 vCPUs (AMD EPYC), summing to 4.7 min.", "r²SCAN DFPT permittivity and Born charges with their ground state (12 atoms, 48 k-points, further k-points of its own for the field's response): 11 s on 16 vCPUs (AMD EPYC).", "phono3py and FourPhonon, phonon Boltzmann transport with three-phonon scattering and randomly sampled four-phonon processes, after a fit of force constants to given forces (12 atoms, 810 three-phonon q-points): 4.2 min on 16 vCPUs (Intel Xeon).", "Together these used 4.1 vCPU-hours."]}}